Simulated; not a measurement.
{"formula": "Sr2SnO4", "space_group": "Cmce", "property": "point defect", "of": {"defect": "interstitial Sn"}, "method": {"name": "HSE06 supercell at one k-point, with the atoms held where r²SCAN left them after a search in PBEsol, and corrected for its size", "program": "VASP 6.6.1, with our DFT code for the band gap and the permittivities, and pydefect 0.10.1 for the correction", "known_error": "This sort of defect wasn't checked systematically, but donors' levels deeper than 0.1 eV were 0.3 eV from measured ones on average, and anion vacancies' 0.5 eV."}, "notes": ["Charges from +4 to 0 were calculated, in a supercell of 84 atoms whose images lie 11.6 Å apart. There, at one mean-value k-point, away from Γ, VASP relaxed 19 defect structures with PBEsol, and then, with r²SCAN, the best at each charge that the defect held. A relaxation stops, often at its first step in the second functional, once it is predicted to gain under 4 meV more in the first or 8 meV in the second, and that gain is counted. One that runs out of steps may have up to 50 meV left. The size correction (after Kumagai and Oba) uses a static permittivity of 11 to 28 by axis.", "The remaining notes are on the crystal's structure and ground state.", "The gap in r²SCAN is typically 20 to 30% too narrow, by our tests."], "caution": "Some of these results are doubtful; see the notes after them.", "values": {"host_band_gap_eV": 4.61, "stable_charges": [4, 2, 0], "further_charges_may_be_stable": true, "transition_levels": [{"charges": "+4/+2", "above_valence_band_eV": 2.45, "below_conduction_band_eV": 2.15}, {"charges": "+2/0", "above_valence_band_eV": 3.51, "below_conduction_band_eV": 1.1}]}, "structure": {"cell": {"a": 5.719, "b": 12.534, "c": 5.806}, "sites": [["Sr", "8f", 0, 0.1469, 0.4873], ["Sn", "4a", 0, 0, 0], ["O", "8e", 0.25, 0.4834, 0.25], ["O", "8f", 0, 0.1628, 0.0466]], "relaxed_in": "r²SCAN", "starting_structure": "a calculated one from the Materials Project"}, "ground_state": {"method": "r²SCAN", "program": "our DFT code", "energy_above_hull_meV_per_atom": 0, "magnetic_order": "none"}, "notes_on_the_results": {"notes": ["VASP then ran HSE06 on five of the defect's structures and on the perfect cell, with the atoms held. Those are the states that were stable in r²SCAN or might become so, and the hybrid hasn't tested any other charge. The valence-band top is the perfect cell's highest level, moved by r²SCAN's step from its k-point to the true top, and the gap of 4.6 eV is HSE06's by our DFT code. These values leave out spin–orbit coupling, which hardly changes the ground state's gap.", "As the Fermi level rises through the gap, the defect's charge goes from +4 to +2, then 0. (+4/+2) lies 2.45 eV above the valence-band top and 2.15 eV below the conduction-band bottom. It takes more than one electron at once (negative U), and there the charge +3 lies 0.46 eV higher. (+2/0) lies 3.51 eV above the valence-band top and 1.10 eV below the conduction-band bottom. It takes more than one electron at once (negative U), and there the charge +1 lies 1.02 eV higher by a hydrogen-like estimate. No negative state was found to be stable in the gap.", "Counting from the valence-band top, the study from r²SCAN's energies, in the same gap, has (+4/+2) at 2.40 eV; (+2/0) at 3.60 eV.", "At a charge of +2, it has 5 O at 2.17 to 2.65 Å, and one Sr atom has moved 2.1 Å away from it. At a charge of 0, it has 2 O at 2.00 to 2.17 Å, and 2 O atoms have moved 1.1 to 1.4 Å away from it. At a charge of +4, it has 5 O at 2.00 to 2.12 Å, and 3 Sr atoms have moved 0.5 to 0.7 Å away from it.", "No run was made at a negative charge, since the search stops where PBEsol shows no level of the defect's own for more electrons, so such a state isn't ruled out.", "Only its likeliest places were calculated, so a lower one may have been missed. At a charge of +2 it has pushed one Sr so far that it may have taken that atom's site, and left that atom as the interstitial. The two may then cost less apart. Only the nearest neighbours are listed, so longer bonds may be left out.", "HSE06 often makes so wide a gap too narrow, by a few tenths of an eV or, in the widest, by over 2 eV, so levels may lie further from one edge or both than is given, and one just inside the true gap may be missed.", "Another form of this crystal is 1 meV per atom lower, so this one may be unstable to a distortion that this supercell can't hold."]}, "run_times": {"this_property": ["Our DFT code, r²SCAN single point (14 atoms, 48 k-points): 7 s on 4 vCPUs (AMD EPYC).", "Our DFT code, HSE06 single point with band energies (14 atoms, 36 k-points, bands at 1 k-point): 25 s on 16 vCPUs (AMD EPYC).", "Our DFT code, r²SCAN single point with band energies (14 atoms, 90 k-points, bands at 4 k-points): 12 s on 4 vCPUs (AMD EPYC).", "Our DFT code, r²SCAN DFPT Γ-point phonons, permittivity and Born charges with their ground state (14 atoms, 48 k-points, further k-points of its own for the field's response): 28 s on 16 vCPUs (AMD EPYC).", "pydefect, finite-size charge corrections, 22 runs: 2 to 3 s each on 4 vCPUs, summing to 53 s.", "Its runs, timed or not, include those on the perfect crystal, and the semilocal search for the defect's structures."]}}